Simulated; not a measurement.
{"formula": "Na8Sb2S", "space_group": "C2/m", "property": "Bader charges", "method": {"name": "r²SCAN+rVV10, with Bader's analysis of the density", "program": "our DFT code", "known_error": "In our tests on over 100 crystals, our DFT code's and VASP's mean charges of an element differed by 0.01 e in the median, and by about 0.3 e at most, in perchlorates, where our DFT code's match a calculation with all the electrons."}, "notes": ["A Bader charge is not an oxidation state: in a salt it's usually smaller, and in an alloy it also counts how the atoms share the space.", "Our own script averages the atoms' charges, and gives any maximum of the density on a bond between two like atoms of a non-metal or metalloid to those atoms.", "The values leave out spin–orbit coupling.", "The remaining notes are on the crystal's structure and ground state.", "Without spin–orbit coupling, a narrow gap in r²SCAN+rVV10 of a compound of Sb, Te, Hg or Tl can be too wide as well as too narrow."], "structure": {"cell": {"a": 17.737, "b": 5.19, "c": 6.743, "beta": 112.06}, "sites": [["Na", "4i", 0.1058, 0, 0.4105], ["Na", "4i", 0.1489, 0, 0.9365], ["Na", "4i", 0.2842, 0, 0.7306], ["Na", "4i", 0.4933, 0, 0.2333], ["Sb", "4i", 0.3331, 0, 0.3228], ["S", "2a", 0, 0, 0]], "relaxed_in": "r²SCAN+rVV10", "starting_structure": "a calculated one from the Alexandria database"}, "values": {"mean_charges_e": {"Na": 0.79, "Sb": -2.29, "S": -1.73}, "mean_basin_volumes_Å3": {"Na": 11.4, "Sb": 72.6, "S": 51.0}}, "ground_state": {"method": "r²SCAN+rVV10", "program": "our DFT code", "energy_above_hull_meV_per_atom": 40, "magnetic_order": "none"}, "run_times": {"this_property": ["Our DFT code, r²SCAN+rVV10 single point with Bader charges (11 atoms, 144 k-points): 13 s on 16 vCPUs (Intel Xeon)."]}}